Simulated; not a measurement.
{"fragment": "CH2N(CH2)CH2CH2N", "formula": "C4H8N2", "face": "Ni₂Al₃(10-11)", "about": "Part of a network of reactions for the thermal atomic layer deposition of Ni2Al3 on itself. The slab was cut from the crystal at rev-vdW-DF2's lattice (a = 4.023, c = 4.895 Å), and is 8.5 Å thick, with its lowest 56% of atoms held and Al outermost. In rev-vdW-DF2 it had the lowest surface energy of 27 endings of 9 low-index faces that aren't polar, each in its smallest cell, at chemical potentials midway between those of the film's equilibria with its two neighbouring solids. In rev-vdW-DF2's tests of this slab with Cl, CO and an adatom, a finer k-mesh than the energies' moved an energy of adsorption by up to 0.01 eV (0.9%), a wider cell (where the site was the same) by 0.01 eV (0.9%), and more held layers by 0.04 eV (2.9%), where the percentages are of those energies' mean size.", "method": "Plane-wave PAW DFT. rev-vdW-DF2 made the structures and vibrations, from starts that learned potentials proposed, and r²SCAN+rVV10, optB88-vdW and RPBE are single points on those structures. optB88-vdW is close kin to rev-vdW-DF2, so their agreement shows little, and RPBE has no dispersion, so it binds large fragments too weakly. A star marks what is adsorbed. Each fragment is alone in its cell on a clean face, where a film that grows is crowded and rough. Energies are electronic, with no zero-point energy unless they say so. The slab is Al60Ni30, with its lowest 50 atoms held, in a cell of 1.21 nm² by 25 Å, with a dipole correction. Its k-mesh is 2×2 shifted for structures and 3×3 for energies, which are extrapolated from a Gaussian smearing of 0.2 eV. Each energy had a search for lower electronic states. rev-vdW-DF2's also tested for a magnet, and the other methods have spin only where it found one. Free molecules and solids were relaxed in rev-vdW-DF2 too, in cells and meshes of their own, and each method has one cutoff for them and the slab. Atoms count as bonded within 1.22 times the sum of their covalent radii plus 0.1 Å, and hollows of different stacking aren't told apart. Wavenumbers are with the slab held still, so by the reduced mass the stretch of a bond to one of its atoms is too low, by up to about half where that atom is much the lighter.", "search": "The learned potential PET-MAD relaxed 112 starts, which were made by docking it at random sites. It then tried 96 changes to the lowest. Another learned potential relaxed 144 more starts. DFT relaxed 3 of the proposed structures.", "known_errors": ["Against 9 binding energies of H, O and small molecules on Ru, Rh and Ir, derived from measurements, the mean absolute error was 0.33 eV (29% of the mean size) in rev-vdW-DF2, 0.49 (43%) in r²SCAN+rVV10, 0.33 (29%) in optB88-vdW and 0.29 (25%) in RPBE. In rev-vdW-DF2, all of them were too strong. RPBE's error is mostly that of NH₃ and two alkanes, which it binds too weakly or not at all. In rev-vdW-DF2, 7 differences between them of over 0.2 eV (0.61 on average) were 25% off, and 100% had the right sign. So rev-vdW-DF2 missed our pass mark (0.2 eV and 25%, with differences under 50% off and 85% right in sign). Trends between faces are barely tested. No measured case had a halogen, a precursor or a large ligand, or was on Mo or a compound.", "A random 75 early fragments were searched again, about three times as hard and from another seed. In rev-vdW-DF2 that found a state over 0.1 eV lower (3% of a mean formation energy) in 6 of them, by at most 0.8 eV. The larger ones among them had had about 50 to 65 starts on PET-MAD, where later ones have 112."], "first_starts_that_became_something_else_on_PET-MAD": {"cyclo[CH2CH2N(CH2)CH2N]*": 8, "cyclo[CH2CH2N(CH2)CHNH]*": 4, "cyclo[CH2CH2N(CH2CH2N)]*": 3, "CH3N(CH2)CH2CHN*": 2, "others": 10}, "formation_energy_eV": {"reaction": "4 CH4(g) + 2 NH3(g) → CH2N(CH2)CH2CH2N* + 7 H2(g)", "rev-vdW-DF2": 1.88, "r²SCAN+rVV10": 2.29, "optB88-vdW": 1.65, "RPBE": 4.11, "range": "2.46 eV, 99% of their mean size (0.64 eV without RPBE)", "signs": "agree"}, "in_rev-vdW-DF2": {"bonded": "C to 1 Al (×2); N to 1 Al; N to 4 Al", "bonds_to_the_slab_Å": {"C1–Al(s)": [2.1], "N4–Al(s)": [2.02], "C5–Al(s)": [2.05], "N14–Al(s)": [2.0, 2.11, 2.13, 2.14]}, "own_bonds_Å": {"C1–N4": 1.52, "N4–C5": 1.53, "N4–C8": 1.49, "C8–C11": 1.53, "C11–N14": 1.5}, "bader_charge_e": -3.25, "bader_charges_e": {"C1": -0.34, "N4": -1.12, "C5": -0.35, "C8": 0.29, "C11": 0.29, "N14": -2.0}, "work_function_eV": {"clean": 3.87, "with_it": 3.32}, "largest_move_of_a_slab_atom_Å": 0.39, "poses_and_their_eV_above_it_on_the_structures_mesh": [["C to 1 Al (×2); N to 1 Al; N to 4 Al", 0.0], ["C to 1 Al (×2); N to 1 Al; N to 3 Al", 0.45], ["C to 1 Al (×2); N to 1 Al; N to 4 Al", 0.47]], "structure_Å": "C1 0.00 0.00 2.11; H2 0.30 0.65 2.95; H3 0.19 -1.04 2.42; N4 -1.50 0.14 1.92; C5 -1.93 1.60 2.03; H6 -1.16 2.15 2.60; H7 -2.85 1.64 2.65; C8 -2.33 -0.72 2.81; H9 -1.95 -0.69 3.85; H10 -3.35 -0.30 2.81; C11 -2.43 -2.16 2.31; H12 -1.48 -2.71 2.51; H13 -3.21 -2.67 2.90; N14 -2.74 -2.21 0.84; Al(s) 0.97 0.30 0.28; Al(s) -1.78 -0.49 0.03; Al(s) -2.29 2.38 0.17; Al(s) -4.38 -1.17 -0.03; Al(s) -1.09 -3.11 -0.12; Al(s) -3.69 -3.75 -0.02"}, "run_times": ["a search for a fragment's poses with the learned potential PET-MAD (104 atoms): 680 s on 16 vCPUs (AMD EPYC).", "relaxations with a learned potential, and not DFT (104 atoms): 18 s on one shared H100.", "rev-vdW-DF2 relaxation of a slab, 4 runs (90 to 104 atoms): 31 to 74 s each on 16 vCPUs (AMD EPYC).", "rev-vdW-DF2 single point on a slab, with a search for lower electronic states, 3 runs (90 to 104 atoms): 43 to 650 s each on 16 vCPUs (Intel Xeon).", "r²SCAN+rVV10 single point on a slab, with a search for lower electronic states, 2 runs (90 to 104 atoms): 135 to 526 s each on 16 vCPUs (AMD EPYC, Intel Xeon).", "optB88-vdW single point on a slab, with a search for lower electronic states, 2 runs (90 to 104 atoms): 32 to 159 s each on 16 vCPUs (AMD EPYC, Intel Xeon).", "RPBE single point on a slab, with a search for lower electronic states, 2 runs (90 to 104 atoms): 42 to 73 s each on 16 vCPUs (AMD EPYC, Intel Xeon).", "rev-vdW-DF2 force constants of an adsorbate by finite differences in the DFT code, 3 runs (104 atoms): 351 to 1,286 s each on 16 vCPUs (AMD EPYC, Intel Xeon)."]}